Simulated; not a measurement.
{"formula": "ZnGeF6", "space_group": "P-31c", "property": "band gap", "method": {"name": "HSE06, without phonons or spin–orbit coupling, but for the values that name the coupling", "program": "dft"}, "notes": ["HSE06's band edges were sought on its k-mesh, at points where the ground state's bands lie at or near their edges, and where its own levels pointed to a narrower gap. So a place that symmetry doesn't fix is usually taken from those bands, and is only rough.", "Coordinates of k are in the reciprocal axes of the conventional cell."], "caution": "The crystal's structure or ground state is in some doubt; see the notes after the results.", "structure": {"cell": {"a": 4.846, "c": 9.027}, "sites": [["Zn", "2c", "1/3", "2/3", 0.25], ["Ge", "2b", 0, 0, 0], ["F", "12i", 0.0189, 0.3124, 0.1157]], "relaxed_in": "r²SCAN", "starting_structure": "a calculated one from the Alexandria database"}, "values": {"band_gap_eV": 7.18, "gap_type": "indirect", "valence_top_at": "near k = (0.67, −0.33, 0.07)", "conduction_bottom_at": "Γ", "least_direct_gap_eV": 7.28, "least_direct_gap_at": "Γ", "band_gap_with_spin_orbit_eV": 7.17}, "ground_state": {"method": "r²SCAN", "program": "dft", "energy_above_hull_meV_per_atom": 10, "band_gap_eV": 5.49, "magnetic_order": "none"}, "notes_on_the_results": {"notes": ["The gap with spin–orbit coupling is HSE06's, less the 0.01 eV that the coupling takes from the gap in r²SCAN on this structure.", "The remaining notes are on the crystal's structure and ground state.", "The crystal lies 10 meV per atom above another structure of this formula, one built by analogy with a form of ZnSnF₆, in space group R-3."], "on_the_method": {"known_error": "In our tests on 19 halides to which it gave over 6 eV, HSE06 was 2 eV narrower than the measured gap on average."}}, "run_times": {"this_property": ["HSE06 single point with band energies (16 atoms, 32 k-points, bands at 2 k-points): 20 s on 16 vCPUs (AMD EPYC).", "r²SCAN+SOC single point with band energies (16 atoms, 75 k-points, with a search for the band edges over many further k-points): 8 s on 16 vCPUs (AMD EPYC).", "Together these used 7.5 vCPU-minutes.", "Of these, the runs added for a study of the band edges with spin–orbit coupling (methods run: r²SCAN+SOC) used 2.1 vCPU-minutes.", "A calculation may also rest on runs that weren't added for it."]}}